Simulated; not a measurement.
{"formula": "CsSnI3", "space_group": "P4/mbm", "property": "spin–orbit splittings at the band edges", "method": {"name": "r²SCAN with spin–orbit coupling", "program": "dft", "known_error": "In our tests on 11 semiconductors with no atom heavier than tellurium, r²SCAN's split-off energies were typically 5% under the measured ones (in Carrier and Wei, arXiv:cond-mat/0403409), while its gaps are usually too narrow, and its spin splittings have had only one test against measurement (Sakano et al., arXiv:1205.3005)."}, "notes": ["The bands, and so the gap, were made self-consistent with spin–orbit coupling, with no atom moved.", "The crystal has an inversion, which with time reversal keeps every level twofold, so no band's spins are split.", "The remaining notes are on the crystal's structure and ground state.", "A real form can lie above another if it is made at high pressure or temperature. DFT can also misrank two forms, as r²SCAN puts rutile above anatase, and hcp Co above bcc.", "The ground state's two gaps alone don't show whether spin–orbit coupling has inverted the bands.", "With spin–orbit coupling a gap in r²SCAN+rVV10 is usually too narrow, unless the bands are inverted, so it needn't be nearer the real one than the gap without."], "caution": "Some of these results are doubtful; see the notes after them.", "values": {"r²SCAN_gap_without_the_coupling_eV": 0.49, "r²SCAN_gap_with_the_coupling_eV": 0.27, "valence_top_at": "Z", "conduction_bottom_at": "Z", "valence_spin_splitting_meV": 0, "valence_spin_splitting_coefficient_α_eV_Å": 0, "conduction_spin_splitting_meV": 0, "conduction_spin_splitting_coefficient_α_eV_Å": 0}, "structure": {"cell": {"a": 8.567, "c": 6.254}, "sites": [["Cs", "2c", 0, 0.5, 0.5], ["Sn", "2a", 0, 0, 0], ["I", "2b", 0, 0, 0.5], ["I", "4g", 0.1946, 0.6946, 0]], "relaxed_in": "r²SCAN+rVV10", "starting_structure": "a measured one from the Crystallography Open Database"}, "ground_state": {"method": "r²SCAN+rVV10", "program": "dft", "energy_above_hull_meV_per_atom": 20, "magnetic_order": "none"}, "notes_on_the_results": {"notes": ["In so narrow a gap the coupling may have inverted the bands, which this calculation doesn't check.", "Without the coupling, the conduction edge at Z has three levels within 280 meV. With it, the second pair of levels there lies 423 meV higher than the first, and the third 603 meV higher. The closest fit to one threefold level has a split-off energy of 451 meV. That doesn't count as a value, since the coupling may have carried them past the other edge.", "Without the coupling, the valence edge isn't a threefold level that lies clear of the other bands, so it gets no split-off energy.", "The remaining notes are on the crystal's structure and ground state.", "The crystal lies 20 meV per atom above another structure of this formula, a measured one (COD 4117956) in space group Pnma.", "In r²SCAN+rVV10, a gap as narrow as this crystal's is often half the real one, or less."]}, "run_times": {"this_property": ["r²SCAN single point, 2 runs (10 atoms): 10 s (24 k-points) and 17 s (90 k-points) on 4 vCPUs (AMD EPYC).", "r²SCAN single point with band energies (10 atoms, 54 k-points, bands at 55 k-points): 12 s on 16 vCPUs (AMD EPYC).", "r²SCAN single point with band energies (10 atoms, 54 k-points, bands at 19 k-points): 17 s on 4 vCPUs (AMD EPYC).", "r²SCAN+SOC single point with band energies (10 atoms, 54 k-points, with a search for the band edges over many further k-points): 17 s on 16 vCPUs (AMD EPYC).", "Together these used 11 vCPU-minutes."]}}